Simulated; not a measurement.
{"material": "amorphous Fe₈₆Hf₈C₆", "nominal_atomic_percent": {"C": 6.0, "Fe": 86.0, "Hf": 8.0}, "how_its_cells_were_made": "The learned potential PET-OMat-S 1.0 cooled 4 melts of about 100 atoms (starting temperature 3500 to 4000 K) at 98 to 110 K/ps, with its pressure corrected to DFT's, to 45% of their starting temperature, and then to 300 K in a few ps. VASP, in r²SCAN at one k-point, with collinear spin from a ferromagnetic start, then relaxed each glass's atoms and volume at 0 K. So fast a quench leaves more disorder than a real glass has, and the composition may really crystallise or unmix.", "cell": "Number 2 of 3. One cell's values scatter about the glass's.", "atoms_in_the_cell": {"C": 6, "Fe": 86, "Hf": 8}, "structure": {"method": "A learned potential's quench, relaxed in r²SCAN by VASP.", "cubic_cell_side_angstrom": 10.737, "positions_angstrom": {"C": [[5.84, 7.97, 0.95], [8.35, 6.82, 9.95], [5.25, 0.44, 7.96], [5.34, 5.12, 0.86], [10.27, 9.34, 5.85], [0.25, 7.78, 0.59]], "Fe": [[4.58, 9.17, 0.05], [3.21, 3.27, 8.72], [9.95, 4.84, 2.22], [10.63, 6.39, 6.83], [2.11, 10.11, 3.8], [8.77, 10.33, 9.54], [2.51, 5.3, 10.11], [2.07, 7.86, 10.61], [8.2, 1.86, 4.78], [1.44, 4.75, 7.95], [9.15, 8.35, 0.17], [6.26, 8.06, 5.35], [1.55, 6.19, 1.57], [1.79, 1.38, 10.17], [3.73, 2.53, 0.23], [9.78, 2.29, 2.51], [2.81, 10.5, 0.96], [8.7, 2.02, 8.8], [3.03, 3.69, 6.16], [7.38, 9.12, 7.55], [0.77, 0.06, 6.02], [7.49, 0.52, 2.95], [10.31, 8.57, 4.05], [9.83, 7.22, 2.18], [2.93, 10.34, 6.71], [1.05, 3.54, 0.78], [7.33, 10.25, 5.1], [8.81, 8.01, 5.8], [9.14, 3.69, 0.27], [9.09, 10.66, 6.79], [0.49, 9.96, 10.55], [1.54, 7.32, 3.72], [2.3, 6.02, 5.67], [4.36, 1.83, 6.95], [0.95, 0.88, 2.15], [7.78, 6.16, 3.88], [7.02, 9.51, 1.05], [7.95, 8.68, 3.24], [10.0, 2.12, 6.65], [6.69, 7.95, 9.77], [9.27, 3.98, 4.67], [1.84, 7.06, 8.21], [5.68, 2.42, 2.61], [8.56, 7.12, 8.08], [7.75, 5.62, 6.26], [9.47, 10.33, 1.69], [7.83, 3.69, 2.58], [4.92, 4.99, 9.71], [4.35, 6.72, 0.88], [1.45, 8.37, 5.91], [4.06, 7.29, 9.28], [5.69, 1.67, 4.92], [3.72, 5.53, 7.67], [5.7, 5.07, 2.81], [9.69, 0.08, 4.19], [10.3, 6.1, 4.43], [0.59, 1.92, 4.56], [2.46, 9.45, 8.89], [3.18, 8.38, 2.18], [3.59, 4.37, 1.59], [3.84, 0.61, 9.28], [7.64, 3.13, 6.82], [4.21, 3.74, 4.13], [0.87, 8.99, 1.97], [6.37, 3.64, 0.64], [5.49, 4.13, 6.99], [10.26, 1.46, 0.12], [6.39, 10.58, 9.57], [3.73, 8.24, 4.59], [0.13, 0.64, 8.52], [5.2, 0.72, 0.81], [4.98, 9.25, 8.21], [0.23, 3.12, 9.16], [5.08, 5.93, 5.28], [6.68, 3.94, 4.73], [0.59, 4.03, 5.94], [3.76, 7.83, 6.84], [1.75, 1.94, 7.28], [5.9, 6.75, 7.63], [3.22, 1.87, 2.49], [5.12, 10.22, 5.97], [5.64, 7.58, 3.0], [7.01, 0.83, 7.2], [3.53, 6.11, 3.3], [3.06, 1.41, 4.9], [9.57, 4.41, 7.62]], "Hf": [[5.82, 2.42, 9.12], [10.54, 8.79, 8.09], [4.97, 10.28, 3.21], [7.75, 1.44, 0.62], [1.54, 4.13, 3.45], [7.42, 6.3, 1.16], [7.49, 4.91, 9.06], [10.48, 5.96, 10.06]]}}, "density": {"method": "The volume that VASP's r²SCAN gave after the learned potential's quench.", "known_error": "Against 31 measured amorphous metals it was 3% high on average, and its root-mean-square error in a change was 9%.", "g_per_cm3": 8.45}}